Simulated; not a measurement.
{"material": "HfGa₂ on c-BN(001)", "family": "contacts to nitride semiconductors", "design": {"semiconductor": "c-BN", "face": "(001)", "contact": "HfGa2"}, "name": "HfGa₂ on c-BN(001)", "semiconductor": "c-BN", "semiconductor_face": "(001)", "contact": "HfGa2", "contact_structure": "relaxed from COD 1522868", "contact_space_group": "I4_1/amd", "spin": "none, so any magnetic order is left out", "terminating_element": null, "segregated_element": null, "method": "Periodic cells of alternating semiconductor and contact, each with two interfaces and its own orientation of the contact, which takes the strain. The learned potential PET-MAD chose each cell's endings and arrangement. Our DFT code then relaxed all but the semiconductor's middle in r²SCAN (PAW, 480 eV). A barrier joins r²SCAN's Fermi level to the bulk's HSE06 band edges through the electrostatic potential in that middle, with spin–orbit coupling in the valence edge. It and the interface energy are means of the cell's two interfaces. The interface energy is against the bulk semiconductor and the strained contact, whose strain energy is the learned potential's, at the chemical potentials given, which are in the middle of any range that is left free, and against the pure element for any added atoms. That with no reservoir has each cell at the potentials that favour it least, of those that the two crystals allow. A relaxation has settled once its forces are under 0.12 eV/Å and the next step promises under 0.03 eV, or once they are under 0.35 eV/Å and two steps have gained under 0.03 eV.", "check_against_measurements": {"summary": "This method failed its comparison with measurements on such contacts. Against published electron barriers of 13 contacts on GaN and AlN, it was 1.16 eV off (root mean square), though studies of n-type and p-type layers differ by more than that among themselves. Within one study, the difference between two contacts was 1.00 eV off, which is worse than the 0.42 eV of predicting none. AlGaN₂, BN, most compounds and interface energies are unchecked. That comparison came before the search was made to favour stoichiometric faces, and a rerun of most of its cases was still worse than predicting none. The calculated gaps of GaN and AlN are 3.15 and 5.61 eV, against a measured 3.43 (Liu et al., MRS Proceedings) and 6.02 (Physical Review B 82, 075208, 2010). So these values are this method's, and aren't known to be a real contact's.", "properties": {}}, "notes": ["with one cell, the barrier is that of the arrangement found, and another search could give a different one", "every interface is clean and at 0 K; the search lets the outer 3 to 4 Å of each crystal mix, which for a reactive metal can take up most or all of the contact, as that may be only 11 Å thick", "the search is short and can miss the lowest arrangement, and the barriers have no image lowering or band bending", "the k-mesh is shifted to leave out the zone's centre, so states at a band's very edge aren't sampled; a negative barrier means that the Fermi level lies in the band, and its size is rough", "VASP supplied the band edges' small steps from the k-mesh to the true extrema, and the spin–orbit shift", "in choosing the cells, any more or less N than a stoichiometric face has was priced at whichever end of the semiconductor's range of chemical potentials favours it least"], "electron_barrier_eV": 3.22, "hole_barrier_eV": 2.56, "hse06_band_gap_eV": 5.78, "interface_energy_J_per_m2": 3.35, "interface_energy_with_no_reservoir_J_per_m2": 4.04, "values_are": "means over the cells", "cells_without_a_result": 0, "barrier_standard_error_eV": 0.27, "barrier_standard_error_is": "from the 0.27 eV by which such a contact's cells usually scatter", "chemical_potentials_against_the_elements_eV": {"B": -1.32, "N": -1.32, "Hf": -0.75, "Ga": -0.38}, "cells": [{"contact_face": "(001)", "contact_strains_percent": [0.2, 0.2], "area_angstrom2": 32.6, "formula": "B50Ga28Hf16N51", "electron_barrier_eV": 3.22, "hole_barrier_eV": 2.56, "interface_energy_J_per_m2": 3.35, "k_mesh": [6, 6, 1], "largest_force_eV_per_angstrom": 0.169, "relaxation_settled": true, "thickest_mixed_layer_angstrom": 0.0, "contact_atoms": 44, "contact_atoms_over_3.6_angstrom_from_the_semiconductors": 36, "structure_from_the_learned_potential": {"lattice_angstrom": [[2.555, 5.11, 0.0], [-5.11, 2.555, 0.0], [3.406, 1.012, 42.333]], "species": ["Hf", "Hf", "Ga", "Ga", "Ga", "Hf", "Hf", "Ga", "N", "N", "N", "B", "B", "B", "B", "B", "N", "N", "N", "N", "N", "B", "B", "B", "B", "B", "N", "N", "N", "N", "N", "B", "B", "B", "B", "B", "N", "N", "N", "N", "N", "B", "B", "B", "B", "B", "N", "N", "N", "N", "N", "B", "B", "B", "B", "B", "N", "N", "N", "N", "N", "B", "B", "B", "B", "B", "N", "N", "N", "N", "N", "B", "B", "B", "B", "B", "N", "N", "N", "N", "N", "B", "B", "B", "B", "B", "N", "N", "N", "N", "N", "B", "B", "B", "B", "B", "N", "N", "N", "N", "N", "B", "B", "B", "B", "B", "N", "N", "N", "Ga", "Hf", "Hf", "Ga", "Ga", "Ga", "Hf", "Hf", "Ga", "Ga", "Ga", "Ga", "Hf", "Hf", "Ga", "Ga", "Ga", "Ga", "Hf", "Hf", "Ga", "Ga", "Ga", "Ga", "Hf", "Hf", "Ga", "Ga", "Ga", "Ga", "Hf", "Hf", "Ga", "Ga", "Ga", "Ga"], "cartesian_positions_angstrom": [[-1.496, 3.179, -13.849], [2.146, 4.332, -13.636], [-4.053, 4.302, -13.638], [-0.332, 5.773, -13.583], [-0.685, 1.49, -11.781], [-3.341, 2.639, -11.328], [-0.614, 4.51, -11.104], [-3.048, 6.213, -10.866], [0.096, 1.193, -9.976], [-2.398, 3.921, -9.92], [0.032, 6.279, -9.927], [-1.203, 1.215, -9.101], [-3.779, 3.878, -9.086], [0.893, 3.833, -9.016], [-1.22, 3.824, -8.912], [-1.062, 6.366, -8.934], [1.236, 2.555, -8.147], [-3.816, 2.534, -8.152], [1.26, 5.086, -8.134], [-1.262, 2.511, -8.117], [-1.294, 5.134, -8.074], [2.554, 5.08, -7.237], [-2.586, 5.13, -7.215], [-0.013, 2.518, -7.204], [-2.538, 2.54, -7.212], [0.006, 5.115, -7.182], [-2.562, 3.826, -6.332], [0.006, 1.248, -6.319], [-0.007, 3.818, -6.317], [-2.564, 6.385, -6.313], [-2.549, 1.272, -6.303], [-3.83, 3.821, -5.41], [-1.283, 3.825, -5.41], [-1.279, 6.382, -5.41], [-1.272, 1.268, -5.405], [1.27, 3.828, -5.407], [-3.833, 5.104, -4.514], [-1.277, 2.546, -4.513], [-1.283, 5.104, -4.517], [1.276, 5.102, -4.505], [-3.831, 2.542, -4.513], [-0.006, 5.11, -3.606], [-2.552, 2.556, -3.606], [-2.556, 5.108, -3.607], [0.002, 0.001, -3.604], [-0.001, 2.556, -3.608], [0.0, 6.387, -2.71], [-2.555, 3.832, -2.71], [-2.555, 6.387, -2.71], [0.0, 1.278, -2.71], [0.0, 3.832, -2.71], [1.278, 3.832, -1.807], [-1.278, 1.278, -1.807], [-1.278, 3.832, -1.807], [-1.278, 6.387, -1.807], [-3.832, 3.832, -1.807], [1.278, 5.11, -0.903], [-1.278, 2.555, -0.903], [-1.278, 5.11, -0.903], [-3.832, 2.555, -0.903], [-3.832, 5.11, -0.903], [-2.555, 5.11, 0.0], [0.0, 0.0, 0.0], [0.0, 2.555, 0.0], [0.0, 5.11, 0.0], [-2.555, 2.555, 0.0], [-2.555, 6.387, 0.903], [0.0, 1.278, 0.903], [0.0, 3.832, 0.903], [0.0, 6.387, 0.903], [-2.555, 3.832, 0.903], [-1.278, 3.832, 1.807], [-1.278, 6.387, 1.807], [-3.832, 3.832, 1.807], [1.278, 3.832, 1.807], [-1.278, 1.278, 1.807], [-1.278, 5.11, 2.71], [-3.832, 2.555, 2.71], [-3.832, 5.11, 2.71], [1.278, 5.11, 2.71], [-1.278, 2.555, 2.71], [0.003, 2.555, 3.602], [0.004, 5.118, 3.61], [-2.562, 2.55, 3.617], [-2.557, 5.102, 3.602], [0.005, -0.004, 3.596], [-2.55, 6.379, 4.494], [-0.005, 3.834, 4.509], [0.007, 1.275, 4.505], [-2.572, 3.829, 4.52], [-2.549, 1.28, 4.526], [1.295, 3.824, 5.374], [-1.301, 3.846, 5.401], [-1.279, 6.379, 5.404], [-1.25, 1.298, 5.408], [-3.854, 3.837, 5.436], [1.313, 5.117, 6.276], [-1.309, 5.098, 6.31], [1.262, 2.575, 6.332], [-3.827, 2.54, 6.351], [-1.265, 2.589, 6.336], [-2.558, 7.465, 7.146], [0.003, 5.057, 7.114], [0.006, 2.923, 7.209], [-2.49, 2.503, 7.292], [-2.605, 5.035, 7.298], [0.102, 6.232, 8.123], [-2.652, 6.346, 8.121], [-2.621, 3.741, 8.175], [-0.181, 1.742, 9.042], [0.68, 4.42, 9.291], [-3.74, 2.056, 9.519], [-2.34, 4.513, 9.978], [1.938, 4.159, 11.766], [-2.094, 2.774, 11.838], [0.493, 1.681, 11.825], [-0.651, 5.317, 12.042], [-2.684, 4.791, 13.829], [-1.3, 0.883, 13.925], [-3.898, 2.244, 13.851], [-0.109, 3.44, 13.959], [-0.77, 5.413, 15.793], [0.594, 1.549, 15.827], [1.794, 4.135, 16.193], [-1.978, 2.826, 16.172], [-3.934, 2.201, 18.008], [-0.085, 3.484, 18.006], [-2.636, 4.746, 18.35], [-1.377, 0.939, 18.352], [1.847, 4.13, 20.234], [-2.015, 2.841, 20.265], [-0.722, 5.388, 20.273], [0.544, 1.585, 20.271], [-2.643, 4.774, 22.168], [-1.365, 0.914, 22.166], [-3.916, 2.21, 22.517], [-0.094, 3.48, 22.515], [-0.708, 5.43, 24.34], [0.538, 1.537, 24.328], [1.814, 4.081, 24.728], [-1.986, 2.888, 24.697], [-0.123, 3.509, 26.674], [-3.875, 2.184, 26.572], [-1.312, 0.993, 26.601], [-2.662, 4.723, 26.693]]}, "structure_relaxed_in_r2scan": {"lattice_angstrom": [[2.555, 5.11, 0.0], [-5.11, 2.555, 0.0], [3.239, 1.104, 41.864]], "species": ["Hf", "Hf", "Ga", "Ga", "Ga", "Hf", "Hf", "Ga", "N", "N", "N", "B", "B", "B", "B", "B", "N", "N", "N", "N", "N", "B", "B", "B", "B", "B", "N", "N", "N", "N", "N", "B", "B", "B", "B", "B", "N", "N", "N", "N", "N", "B", "B", "B", "B", "B", "N", "N", "N", "N", "N", "B", "B", "B", "B", "B", "N", "N", "N", "N", "N", "B", "B", "B", "B", "B", "N", "N", "N", "N", "N", "B", "B", "B", "B", "B", "N", "N", "N", "N", "N", "B", "B", "B", "B", "B", "N", "N", "N", "N", "N", "B", "B", "B", "B", "B", "N", "N", "N", "N", "N", "B", "B", "B", "B", "B", "N", "N", "N", "Ga", "Hf", "Hf", "Ga", "Ga", "Ga", "Hf", "Hf", "Ga", "Ga", "Ga", "Ga", "Hf", "Hf", "Ga", "Ga", "Ga", "Ga", "Hf", "Hf", "Ga", "Ga", "Ga", "Ga", "Hf", "Hf", "Ga", "Ga", "Ga", "Ga", "Hf", "Hf", "Ga", "Ga", "Ga", "Ga"], "cartesian_positions_angstrom": [[-1.482, 3.004, -13.792], [2.316, 4.187, -13.548], [-3.982, 4.222, -13.54], [-0.222, 5.544, -13.495], [-0.715, 1.313, -11.808], [-3.304, 2.586, -11.232], [-0.328, 4.238, -11.024], [-2.813, 6.004, -10.674], [0.082, 1.304, -9.984], [-2.364, 3.967, -9.955], [0.071, 6.22, -9.95], [-1.21, 1.231, -9.108], [-3.819, 3.888, -9.06], [0.983, 3.833, -8.971], [-1.231, 3.842, -8.896], [-1.167, 6.358, -9.05], [1.259, 2.568, -8.126], [-3.807, 2.557, -8.171], [1.281, 5.093, -8.134], [-1.274, 2.53, -8.119], [-1.279, 5.136, -8.081], [2.561, 5.09, -7.248], [-2.564, 5.13, -7.216], [-0.014, 2.531, -7.21], [-2.55, 2.549, -7.232], [0.005, 5.131, -7.197], [-2.559, 3.834, -6.324], [0.002, 1.263, -6.324], [-0.0, 3.83, -6.316], [-2.556, 6.389, -6.318], [-2.551, 1.284, -6.308], [-3.833, 3.823, -5.419], [-1.278, 3.834, -5.418], [-1.278, 6.39, -5.414], [-1.274, 1.273, -5.413], [1.276, 3.835, -5.415], [-3.832, 5.107, -4.519], [-1.273, 2.554, -4.517], [-1.28, 5.111, -4.514], [1.277, 5.108, -4.51], [-3.828, 2.552, -4.51], [-0.002, 5.11, -3.611], [-2.55, 2.555, -3.611], [-2.556, 5.109, -3.612], [0.001, 0.0, -3.611], [0.002, 2.555, -3.613], [0.0, 6.387, -2.71], [-2.555, 3.832, -2.71], [-2.555, 6.387, -2.71], [0.0, 1.278, -2.71], [0.0, 3.832, -2.71], [1.278, 3.832, -1.807], [-1.278, 1.278, -1.807], [-1.278, 3.832, -1.807], [-1.278, 6.387, -1.807], [-3.832, 3.832, -1.807], [1.278, 5.11, -0.903], [-1.278, 2.555, -0.903], [-1.278, 5.11, -0.903], [-3.832, 2.555, -0.903], [-3.832, 5.11, -0.903], [-2.555, 5.11, 0.0], [0.0, 0.0, 0.0], [0.0, 2.555, 0.0], [0.0, 5.11, 0.0], [-2.555, 2.555, 0.0], [-2.555, 6.387, 0.903], [0.0, 1.278, 0.903], [0.0, 3.832, 0.903], [0.0, 6.387, 0.903], [-2.555, 3.832, 0.903], [-1.278, 3.832, 1.807], [-1.278, 6.387, 1.807], [-3.832, 3.832, 1.807], [1.278, 3.832, 1.807], [-1.278, 1.278, 1.807], [-1.278, 5.11, 2.71], [-3.832, 2.555, 2.71], [-3.832, 5.11, 2.71], [1.278, 5.11, 2.71], [-1.278, 2.555, 2.71], [0.003, 2.556, 3.611], [0.002, 5.113, 3.614], [-2.559, 2.552, 3.616], [-2.556, 5.105, 3.61], [0.003, -0.0, 3.609], [-2.548, 6.382, 4.503], [-0.004, 3.833, 4.51], [0.006, 1.277, 4.513], [-2.571, 3.828, 4.519], [-2.55, 1.281, 4.526], [1.298, 3.829, 5.391], [-1.302, 3.845, 5.404], [-1.284, 6.379, 5.427], [-1.252, 1.285, 5.413], [-3.851, 3.826, 5.446], [1.304, 5.111, 6.278], [-1.304, 5.103, 6.316], [1.26, 2.556, 6.329], [-3.826, 2.526, 6.366], [-1.263, 2.575, 6.321], [-2.579, 7.555, 7.242], [0.008, 5.063, 7.093], [0.001, 2.854, 7.168], [-2.497, 2.542, 7.258], [-2.603, 5.044, 7.304], [0.136, 6.2, 8.15], [-2.715, 6.32, 8.144], [-2.539, 3.751, 8.18], [-0.363, 1.548, 8.874], [0.445, 4.181, 9.22], [-3.79, 2.03, 9.432], [-2.486, 4.54, 10.007], [1.742, 4.055, 11.694], [-2.141, 2.699, 11.739], [0.384, 1.522, 11.753], [-0.8, 5.309, 11.992], [-2.81, 4.75, 13.772], [-1.413, 0.794, 13.831], [-3.974, 2.192, 13.82], [-0.243, 3.364, 13.815], [-0.861, 5.322, 15.694], [0.468, 1.508, 15.723], [1.724, 4.064, 16.039], [-2.111, 2.766, 16.017], [-4.024, 2.14, 17.843], [-0.184, 3.406, 17.84], [-2.724, 4.695, 18.155], [-1.48, 0.857, 18.14], [1.756, 4.069, 20.024], [-2.106, 2.767, 20.036], [-0.805, 5.318, 20.046], [0.449, 1.513, 20.041], [-2.73, 4.712, 21.919], [-1.455, 0.848, 21.935], [-4.003, 2.144, 22.23], [-0.179, 3.416, 22.227], [-0.804, 5.334, 24.053], [0.452, 1.502, 24.04], [1.748, 4.027, 24.374], [-2.104, 2.806, 24.342], [-0.231, 3.472, 26.25], [-3.96, 2.108, 26.254], [-1.394, 0.929, 26.234], [-2.783, 4.646, 26.299]]}}], "notes_on_the_results": {"notes": ["the search could add or remove atoms at the chemical potentials given, as if from a reservoir, and the interface energy includes what that gained; had the two crystals been their only source, with pure elements left over, the same cells would give 4.04 J/m², or less if those elements reacted in turn"]}, "run_times": ["structure search with the learned potential PET-MAD (145 atoms): 1,192 s on 16 vCPUs (AMD EPYC).", "r²SCAN relaxation in our DFT code (145 atoms): 318 s on 16 vCPUs (AMD EPYC).", "r²SCAN single point in our DFT code (145 atoms): 703 s on 16 vCPUs (AMD EPYC)."]}